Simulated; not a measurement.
{"formula": "CoRh2Al8", "space_group": "Immm", "property": "relaxed structure and formation energy", "method": {"name": "r²SCAN", "program": "dft", "known_error": "On alloys and other crystals with few anions or none in our tests, it missed measured formation enthalpies by 0.05 eV per atom and volumes by 1.5% on average. Its competing phases and elements may have used any of our builds. Put on one zero, their energies agreed within 0.13 meV per atom in nine of ten, but about one magnetic run in fifty ended in another state."}, "notes": ["A learned potential took the relaxation's first steps, and DFT finished it. No distortion of lower symmetry was looked for, except any that an order of spins or orbitals brings, so the crystal may be unstable against one.", "The hull is built from a list of measured and predicted phases of these elements, in the same method. Most of those were relaxed by a learned potential and then loosely by DFT, which in a few left the potential's cell as it was.", "In our tests the cohesive energies of 22 transition metals missed by 0.4 eV per atom on average, and a compound carries its elements' errors in proportion.", "The states at the Fermi level are averaged over about 0.1 eV.", "A label such as Al1 counts that element's sites, in the structure's order.", "The formation energy is relative to ferromagnetic fcc Co (lower in r²SCAN than its usual form), fcc Rh and fcc Al.", "Our list of phases has no other structure of this formula, so none was compared.", "r²SCAN puts the magnetic metals Cr, Fe and Co too low in energy beside many of their compounds, so one that has been made can seem unstable, most of all where that element is among its competing phases. In our tests, the formation energies of CoSb, Co₂P, Zr₂Co, HfCo₂, FeGe, FeSi and Cr₃Si lay about 0.1 to 0.2 eV per atom above measured ones, but those of Pt's alloys with Cr or Fe (CrPt₃, FePt, FePt₃ and Fe₃Pt) lay about as far below."], "values": {"formation_energy_eV_per_atom": -0.537, "energy_above_hull_meV_per_atom": 103, "cohesive_energy_eV_per_atom": 4.57, "band_gap_eV": 0.0, "states_at_fermi_level_per_eV_per_atom": 0.26, "unenhanced_sommerfeld_coefficient_mJ_per_K2_per_mol_of_atoms": 0.62, "density_g_per_cm3": 5.03, "volume_Å3_per_atom": 14.43, "magnetic_order": "none", "dimensions_of_bonding": 3, "is_polar": false, "nearest_neighbours_Å": {"Co–Al": 2.55, "Rh–Al": 2.56}, "neighbours": {"Co": "12 Al (4 at 2.55, 4 at 2.65 and 4 at 2.94 Å) [cuboctahedron]", "Rh": "10 Al at 2.56 to 2.73 Å", "Al1": "2 Rh at 2.56 Å, 7 Al (4 at 2.68, 2 at 2.71 and 1 at 2.75 Å) and 2 Co at 2.94 Å", "Al2": "2 Co at 2.55 Å, 8 Al (2 at 2.71 and 6 at 2.77 Å) and 2 Rh at 2.73 Å [cuboctahedron]", "Al3": "3 Rh (2 at 2.57 and 1 at 2.58 Å), 1 Co at 2.65 Å and 8 Al (7 at 2.68 to 2.88 and 1 at 3.22 Å)"}, "shortest_distances_of_other_pairs_Å": {"Co–Rh": 3.5, "Co–Co": 3.95, "Rh–Rh": 3.95}, "lowest_mixture_of_other_formulas": [{"formula": "Rh2Al5", "space_group": "P6_3/mmc", "share_of_atoms": 0.636, "formation_energy_eV_per_atom": -0.797, "structure_is_from": "the Materials Project"}, {"formula": "CoAl3", "space_group": "P6_3/mmc", "share_of_atoms": 0.364, "formation_energy_eV_per_atom": -0.366, "structure_is_by_analogy": true}], "energy_above_that_mixture_meV_per_atom": 103}, "structure": {"cell": {"a": 3.947, "b": 7.107, "c": 11.318}, "sites": [["Co", "2a", 0, 0, 0], ["Rh", "4i", 0, 0, 0.3088], ["Al", "4h", 0, 0.1934, 0.5], ["Al", "4j", 0.5, 0, 0.1422], ["Al", "8l", 0, 0.2732, 0.1588]], "relaxed_in": "r²SCAN", "before_relaxation": {"source": "a calculated one from the Alexandria database", "space_group": "Immm", "cell": {"a": 3.991, "b": 7.328, "c": 11.113}, "sites": [["Co", "2a", 0, 0, 0], ["Rh", "4i", 0, 0, 0.3045], ["Al", "4h", 0, 0.1871, 0.5], ["Al", "4j", 0.5, 0, 0.1395], ["Al", "8l", 0, 0.2752, 0.158]]}}, "notes_on_the_results": {"notes": ["No lower state came from starting with parallel or opposed spins."]}, "run_times": {"relaxation_and_ground_state": ["The learned potential PET-OMat, first guess at the structure, which DFT may not use (11 atoms): 12 s on 4 vCPUs (AMD EPYC).", "r²SCAN single point, 7 runs (11 atoms): from 9 s (320 k-points, light settings) to 29 s (540 k-points) on 4 vCPUs (Intel Xeon), summing to 1.9 min.", "r²SCAN single point, 4 runs (22 atoms, spin-polarised, light settings): from 10 s (144 k-points) to 15 s (150 k-points) on 16 vCPUs (AMD EPYC), summing to 52 s.", "r²SCAN relaxation (11 atoms, 288 k-points, 7 steps): 16 s on 16 vCPUs (Intel Xeon).", "r²SCAN single point with band energies (11 atoms, 300 k-points, bands at 233 k-points): 9 s on 16 vCPUs (AMD EPYC).", "Together these used 29 vCPU-minutes."]}}